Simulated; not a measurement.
{"material": "amorphous Al₆₉Li₃₁ oxide", "family": "silicate glasses and oxynitrides", "design": {"base": "Al", "second": "Li", "second_percent": 31, "third": null, "third_percent": 0, "fourth": null, "fourth_percent": 0, "nitrogen": 0}, "nominal_atomic_percent": {"Al": 31.51, "Li": 14.16, "O": 54.34}, "method": "The learned potential PET-MAD-S 1.6 cooled 6 melts of about 101 atoms (starting temperature 3000 to 3600 K) at 82 to 100 K/ps, with its pressure corrected to DFT's, to 45% of their starting temperature, and then to 300 K in a few ps. r²SCAN+rVV10 then relaxed each glass's atoms and volume at 0 K. Springs kept the hot anions from pairing. So fast a quench leaves more disorder than a real glass has, and the composition may really crystallise or unmix. VASP then calculated the cells in r²SCAN+rVV10 at one k-point, without spin. A cell counts as relaxed if no force is over 0.15 eV/Å. A learned potential proposes how the ions follow a strain or a field, and directions in which it slides are pinned. That can leave one cell's modulus a fifth too high. The moduli are Voigt's averages, an upper bound. Neighbours are counted within 1.32 times the cation's usual distance to its three nearest anions, and their means are over the cations. The mean bond length averages each kind of bond's median. The formation energy is from the elements' crystals and molecules, whose runs had their own cutoff and k-meshes, with no correction. The electrons' responses are plain r²SCAN's. The spectrum is of independent electrons on a finer mesh, with the empty bands raised by HSE06's shift. Tauc's line is fitted where α is 30,000 to 200,000 per cm, and no gap is given where it ends well below the cells' lowest transitions. The index is at 633 nm, from ε∞ in a finite field, with that spectrum's dispersion.", "check_against_measurements": {"summary": "Against measurements on dense films and bulk glasses of oxides and oxynitrides, this method's mean error, and its root-mean-square error in a change, were: density 1% low and 5% (45 cases); Young's modulus 18% low and 21% (29 cases); index 1% high and 3% (34 cases); dielectric constant κ 3% low and 37% (76 cases); Tauc gap 13% low and 23% (31 cases, and 1 with no value). Over amorphous materials of all sorts, they were 1% high and 2% for 50 bond lengths, and 1% high and 13% for 53 coordination numbers. No formation energy or thermal conductivity was compared.", "properties": {"density": {"bar": "met", "least_change_taken_as_resolved": "12%"}, "Young's modulus": {"bar": "missed, with an error in a change of 21% (23% among films), against a bar of 11% and 64% for predicting no change", "least_change_taken_as_resolved": "26%"}, "refractive index": {"bar": "missed, with an error in a change of 4.1% among films, against a bar of 3.5% and 19% for predicting no change", "least_change_taken_as_resolved": "7%"}, "dielectric constant κ": {"bar": "missed, with an error in a change of 37% (45% among films), against a bar of 15% and 90% for predicting no change", "least_change_taken_as_resolved": "57%"}, "Tauc gap": {"bar": "missed, with an error in a change of 23%, against a bar of 9% and 39% for predicting no change", "least_change_taken_as_resolved": "26%"}, "mean bond length": {"bar": "missed, with an error in a change of 2.7% among films, against a bar of 2% and 22% for predicting no change", "least_change_taken_as_resolved": "4%"}, "mean coordination number": {"bar": "missed, with an error in a change of 13% (15% among films), against a bar of 10% and 69% for predicting no change", "least_change_taken_as_resolved": "17%"}}}, "density_g_per_cm3": {"mean": 2.794, "standard_error": 0.016, "cells": 6}, "youngs_modulus_gpa": {"mean": 126.178, "standard_error": 3.911, "cells": 6}, "refractive_index": {"mean": 1.635, "standard_error": 0.003, "cells": 4}, "static_dielectric_constant": {"mean": 9.05, "standard_error": 0.698, "cells": 4}, "tauc_gap_ev": {"mean": 5.535, "standard_error": 0.081, "cells": 4}, "mean_coordination": {"mean": 4.25, "standard_error": 0.012, "cells": 6}, "mean_bond_length_angstrom": {"mean": 1.841, "standard_error": 0.001, "cells": 6}, "formation_energy_ev_per_atom": {"mean": -3.03, "standard_error": 0.005, "cells": 6}, "reuss_lower_bound_on_youngs_modulus_gpa": 118.229, "neighbours": {"Al": {"O": {"number": 4.335, "median_distance_angstrom": 1.779}}, "Li": {"O": {"number": 4.059, "median_distance_angstrom": 1.988}}, "O": {"Al": {"number": 2.517, "median_distance_angstrom": 1.779}, "Li": {"number": 1.049, "median_distance_angstrom": 1.988}}}, "spectrum": {"note": "Near and below the gap it includes the defect states that so fast a quench leaves.", "photon_energy_ev": [4.5, 5.0, 5.5, 6.0, 6.5, 7.0, 7.5, 8.0, 8.5], "epsilon_2": [0.0, 0.0, 0.008, 0.048, 0.169, 0.356, 0.606, 0.837, 1.035]}, "notes_on_the_results": {"remarks": ["HSE06's highest filled and lowest empty levels at Γ, which may be a defect's, lie 5.47, 5.34, 5.60, 5.58 eV apart in the cells. It puts the six levels on each side of the gap 1.12 eV further apart, on average, than r²SCAN does.", "Tauc's line is fitted to the cells' mean r²SCAN spectrum of independent electrons, raised by that much, where α is 30,000 to 200,000 cm⁻¹. α first reaches 10,000 cm⁻¹ at 6.15 eV and 100,000 cm⁻¹ at 7.35 eV.", "The cells' own indices are 1.644, 1.631, 1.630, 1.635, and those cells' mean density is 2.781 g/cm³."]}, "run_times": ["melt and quench on the learned potential PET-MAD-S 1.6 (with VASP's single points, to correct its pressure), 6 runs (100 to 101 atoms): 3,190 to 6,547 s each on 4 vCPUs (AMD EPYC, Intel Xeon).", "r²SCAN+rVV10 relaxation in VASP, 6 runs (100 to 101 atoms): 152 to 332 s each on 16 vCPUs (AMD EPYC, Intel Xeon).", "r²SCAN response to a field in VASP, 4 runs (100 to 101 atoms): 584 to 834 s each on 16 vCPUs (AMD EPYC, Intel Xeon).", "r²SCAN+rVV10 force constants in VASP, 4 runs (100 to 101 atoms): 343 to 790 s each on 16 vCPUs (AMD EPYC, Intel Xeon).", "r²SCAN+rVV10 elastic constants in VASP, 6 runs (100 to 101 atoms): 437 to 972 s each on 16 vCPUs (AMD EPYC, Intel Xeon).", "HSE06 levels in VASP, 4 runs (100 to 101 atoms): 89 to 107 s each on 16 vCPUs (AMD EPYC, Intel Xeon).", "r²SCAN optical spectrum in VASP, 4 runs (100 to 101 atoms): 271 to 508 s each on 16 vCPUs (AMD EPYC, Intel Xeon)."]}